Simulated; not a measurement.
{"material": "PtAl₂ on α-Ga₂O₃(0001)", "family": "contacts to zinc oxide and gallium oxide", "design": {"semiconductor": "alpha-Ga2O3", "face": "(0001)", "contact": "PtAl2"}, "name": "PtAl₂ on α-Ga₂O₃(0001)", "semiconductor": "alpha-Ga2O3", "semiconductor_face": "(0001)", "contact": "PtAl2", "contact_structure": "relaxed from COD 9009032", "contact_space_group": "Fm-3m", "spin": "none, so any magnetic order is left out", "terminating_element": null, "segregated_element": null, "method": "Periodic cells of alternating semiconductor and contact, each with two interfaces and its own orientation of the contact, which takes the strain. The learned potential PET-MAD chose each cell's endings and arrangement. Our DFT code then relaxed all but the semiconductor's middle in r²SCAN (PAW, 480 eV). A barrier joins r²SCAN's Fermi level to the bulk's HSE06 band edges through the electrostatic potential in that middle, with spin–orbit coupling in the valence edge. It and the interface energy are means of the cell's two interfaces. The interface energy is against the bulk semiconductor and the strained contact, whose strain energy is the learned potential's, at the chemical potentials given, which are in the middle of any range that is left free, and against the pure element for any added atoms. That with no reservoir has each cell at the potentials that favour it least, of those that the two crystals allow. A relaxation has settled once its forces are under 0.12 eV/Å and the next step promises under 0.03 eV, or once they are under 0.35 eV/Å and two steps have gained under 0.03 eV.", "check_against_measurements": {"summary": "This method failed its comparison with measurements on such contacts. Against published electron barriers of 28 contacts on ZnO and β-Ga₂O₃, it was 0.57 eV off (root mean square), and 0.28 eV too low on average. The difference between two contacts was 0.75 eV off, which is worse than the 0.25 eV of predicting none, as it makes barriers vary with the metal far more than measured ones do. Compounds and interface energies are unchecked. That comparison came before the search was made to favour stoichiometric faces, and a rerun of most of its cases was still worse than predicting none. The calculated gaps of ZnO and β-Ga₂O₃ are only 2.50 and 4.19 eV, against a measured 3.35 (as quoted in Allen's thesis, University of Canterbury, 2008) and 4.88 (as quoted by Mock et al., Physical Review B 96, 245205, 2017), so hole barriers are probably too low. So these values are this method's, and aren't known to be a real contact's.", "properties": {}}, "notes": ["every interface is clean and at 0 K; the search lets the outer 3 to 4 Å of each crystal mix, which for a reactive metal can take up most or all of the contact, as that may be only 11 Å thick", "the search is short and can miss the lowest arrangement, and the barriers have no image lowering or band bending", "the k-mesh is shifted to leave out the zone's centre, so states at a band's very edge aren't sampled; a negative barrier means that the Fermi level lies in the band, and its size is rough", "VASP supplied the band edges' small steps from the k-mesh to the true extrema, and the spin–orbit shift", "in choosing the cells, any more or less O than a stoichiometric face has was priced at whichever end of the semiconductor's range of chemical potentials favours it least"], "caution": "Some of these results are doubtful; see the notes after them.", "electron_barrier_eV": 0.13, "hole_barrier_eV": 4.5, "hse06_band_gap_eV": 4.62, "interface_energy_J_per_m2": -2.53, "interface_energy_with_no_reservoir_J_per_m2": 0.42, "values_are": "means over the cells", "cells_without_a_result": 0, "barrier_standard_error_eV": 0.64, "barrier_standard_error_is": "from the difference between a cell's two interfaces", "chemical_potentials_against_the_elements_eV": {"Ga": -2.59, "O": -1.72, "Pt": -1.45, "Al": -0.73}, "cells": [{"contact_face": "(111)", "contact_strains_percent": [3.4, 3.4], "area_angstrom2": 64.5, "formula": "Al33Ga54O91Pt12", "electron_barrier_eV": 0.13, "hole_barrier_eV": 4.5, "interface_energy_J_per_m2": -2.53, "rough_electron_barriers_at_the_semiconductors_upper_and_lower_faces_from_the_field_in_its_middle_eV": [-0.51, 0.77], "k_mesh": [4, 4, 1], "largest_force_eV_per_angstrom": 0.071, "relaxation_settled": true, "thickest_mixed_layer_angstrom": 0.5, "contact_atoms": 45, "contact_atoms_over_3.6_angstrom_from_the_semiconductors": 19, "structure_from_the_learned_potential": {"lattice_angstrom": [[0.0, 8.633, 0.0], [-7.476, -4.317, 0.0], [-0.645, 2.438, 33.967]], "species": ["Pt", "Pt", "Pt", "Pt", "Al", "Al", "Al", "Al", "O", "O", "Al", "O", "Al", "Al", "Al", "O", "O", "O", "O", "O", "O", "O", "Ga", "Ga", "Ga", "Ga", "Ga", "Ga", "O", "O", "O", "O", "O", "O", "O", "O", "O", "Ga", "Ga", "Ga", "Ga", "Ga", "Ga", "O", "O", "O", "O", "O", "O", "O", "O", "O", "Ga", "Ga", "Ga", "Ga", "Ga", "Ga", "O", "O", "O", "O", "O", "O", "O", "O", "O", "Ga", "Ga", "Ga", "Ga", "Ga", "Ga", "O", "O", "O", "O", "O", "O", "O", "O", "O", "Ga", "Ga", "Ga", "Ga", "Ga", "Ga", "O", "O", "O", "O", "O", "O", "O", "O", "O", "Ga", "Ga", "Ga", "Ga", "Ga", "Ga", "O", "O", "O", "O", "O", "O", "O", "O", "O", "Ga", "Ga", "Ga", "Ga", "Ga", "Ga", "O", "O", "O", "O", "O", "O", "O", "O", "O", "Ga", "Ga", "Ga", "Ga", "Ga", "Ga", "O", "O", "O", "O", "O", "O", "O", "O", "O", "Ga", "Ga", "Ga", "Ga", "Ga", "Ga", "O", "O", "O", "O", "O", "O", "O", "O", "O", "Al", "Al", "Al", "Al", "Al", "Al", "Al", "Al", "Al", "Pt", "Pt", "Pt", "Pt", "Al", "Al", "Al", "Al", "Al", "Al", "Al", "Al", "Pt", "Pt", "Pt", "Pt", "Al", "Al", "Al", "Al", "Al", "Al", "Al", "Al"], "cartesian_positions_angstrom": [[-2.416, 1.345, -12.986], [-2.363, 5.664, -12.542], [-6.239, -0.85, -12.432], [-6.146, 3.434, -12.464], [-3.676, -0.799, -12.192], [-7.401, 1.334, -11.967], [-3.594, 3.477, -12.028], [-0.018, 1.255, -11.881], [-2.936, -0.464, -10.609], [-3.601, 2.787, -10.34], [-2.528, 1.288, -10.249], [-0.719, 1.672, -10.175], [-2.175, 6.667, -10.017], [-5.39, 2.925, -9.969], [-7.186, -1.107, -9.91], [-3.289, 5.644, -9.116], [-5.835, 4.395, -9.103], [-5.634, -1.332, -9.105], [-0.767, 4.339, -9.034], [-0.782, 7.127, -9.005], [-5.833, 1.5, -9.009], [-3.043, 0.893, -8.63], [-4.808, 0.118, -8.168], [-7.393, 4.214, -8.069], [-2.398, 4.406, -8.052], [-4.948, -2.817, -8.028], [-7.387, 1.409, -7.783], [-2.511, 1.397, -6.975], [-6.716, -2.939, -6.998], [-4.136, -1.298, -6.934], [-3.99, 4.288, -6.93], [-1.681, 3.004, -6.78], [-6.46, 0.033, -6.762], [-6.725, 2.973, -6.727], [-1.64, 5.602, -6.724], [-1.436, -0.051, -6.663], [-4.294, 1.36, -6.549], [0.123, 2.869, -5.978], [-2.535, -1.517, -5.943], [-5.002, 3.0, -5.922], [-5.031, 0.062, -5.277], [-7.51, -4.379, -5.244], [-2.421, 4.33, -5.267], [-3.252, -0.125, -4.528], [-0.757, 1.562, -4.552], [-3.435, 2.908, -4.52], [-5.743, 4.228, -4.545], [-3.266, 5.87, -4.536], [-5.935, -1.455, -4.544], [-0.707, 4.165, -4.496], [-5.757, 1.616, -4.438], [-1.013, 7.159, -4.47], [-2.492, 1.439, -3.657], [-4.984, -2.878, -3.657], [0.0, 5.755, -3.657], [0.0, 2.878, -3.064], [-2.492, -1.439, -3.064], [-4.984, 2.878, -3.064], [-6.72, 0.128, -2.24], [-1.736, 2.75, -2.24], [-6.498, -2.878, -2.24], [-1.736, 0.128, -2.24], [-4.228, -1.567, -2.24], [-1.513, 5.755, -2.24], [-4.228, 4.445, -2.24], [-6.72, 2.75, -2.24], [-4.005, 1.439, -2.24], [-4.984, 0.0, -1.417], [-7.476, -4.316, -1.417], [-2.492, 4.316, -1.417], [-2.492, 1.439, -0.823], [-4.984, 5.755, -0.823], [-7.476, 1.439, -0.823], [-0.757, 1.311, 0.0], [-5.741, -1.311, 0.0], [-0.979, 4.316, 0.0], [-3.249, 5.627, 0.0], [-0.757, 7.322, 0.0], [-3.471, 0.0, 0.0], [-5.741, 1.311, 0.0], [-3.249, 3.006, 0.0], [-5.963, 4.316, 0.0], [0.0, 2.878, 0.823], [-2.492, -1.439, 0.823], [-4.984, 2.878, 0.823], [-4.984, 0.0, 1.417], [-7.476, -4.316, 1.417], [-2.492, 4.316, 1.417], [-4.228, 1.567, 2.24], [-6.72, -0.128, 2.24], [-4.005, -1.439, 2.24], [-6.72, -2.75, 2.24], [-1.736, -0.128, 2.24], [-6.498, 2.878, 2.24], [-1.736, 5.884, 2.24], [-4.228, 4.188, 2.24], [-1.513, 2.878, 2.24], [-2.492, 1.439, 3.064], [-4.984, -2.878, 3.064], [0.0, 5.755, 3.064], [0.0, 2.878, 3.657], [-2.492, -1.439, 3.657], [-4.984, 2.878, 3.657], [-5.75, -1.567, 4.536], [-3.24, 0.122, 4.54], [-5.95, 1.438, 4.533], [-0.768, 7.06, 4.515], [-5.733, 4.444, 4.527], [-0.973, 1.443, 4.535], [-3.253, 2.752, 4.538], [-0.752, 4.43, 4.538], [-3.472, 5.776, 4.524], [-4.975, -0.007, 5.31], [-7.474, -4.329, 5.279], [-2.503, 4.334, 5.3], [-2.488, 1.444, 5.886], [-4.99, -2.868, 5.888], [0.01, 5.744, 5.884], [-6.737, 2.994, 6.732], [-3.987, 4.351, 6.767], [-1.697, 5.619, 6.774], [-4.203, 1.312, 6.808], [-1.534, 0.017, 6.8], [-6.482, 0.002, 6.805], [-1.724, 2.977, 6.816], [-6.714, -2.992, 6.816], [-4.25, -1.326, 6.827], [-4.986, 2.894, 7.484], [-2.481, 7.183, 7.562], [-7.466, -1.425, 7.562], [-0.038, 8.601, 8.113], [-2.373, 4.324, 8.149], [-5.019, 0.02, 8.171], [-5.769, 4.14, 8.873], [-3.12, 5.914, 8.986], [-3.447, 2.961, 9.004], [-3.284, -0.172, 9.059], [-0.981, 7.24, 9.068], [-5.736, 1.543, 9.086], [-0.676, 4.165, 9.086], [-0.739, 1.516, 9.155], [-5.916, -1.51, 9.162], [-4.859, 5.639, 9.427], [-2.565, 1.44, 9.586], [0.006, 5.839, 9.96], [-4.982, 2.986, 10.367], [-7.422, -1.536, 10.447], [-2.49, -1.405, 10.505], [-4.409, 4.681, 11.018], [-3.929, 1.525, 11.146], [-6.633, 2.859, 11.235], [-1.485, 5.838, 11.316], [-6.732, 0.026, 11.456], [-1.712, 0.168, 11.476], [-1.55, 2.895, 11.545], [-4.205, -1.3, 11.525], [-6.656, -2.908, 12.08], [-5.003, 0.275, 12.042], [-0.072, 8.362, 12.177], [-4.77, 5.794, 12.318], [-0.981, 4.469, 12.336], [-2.528, 1.606, 12.379], [-6.852, -2.668, 14.064], [-6.745, 1.579, 14.338], [-3.001, -0.742, 14.329], [-3.108, 3.7, 14.393], [-4.23, 1.393, 14.317], [-0.516, 8.03, 14.642], [-0.609, 3.796, 14.698], [-4.331, 5.828, 14.708], [-5.576, -0.664, 15.541], [-1.753, 1.537, 15.506], [-5.594, 3.767, 15.535], [-1.804, 5.874, 15.616], [-0.577, 7.996, 17.259], [-4.321, 5.901, 17.273], [-0.522, 3.705, 17.265], [-4.327, 1.507, 17.085], [-1.802, 5.849, 18.129], [-5.572, 3.682, 18.037], [-1.813, 1.515, 18.002], [-5.545, -0.588, 18.091], [-6.792, -2.758, 18.877], [-3.076, -0.596, 18.858], [-6.775, 1.544, 18.917], [-3.079, 3.655, 18.526], [-1.784, 5.951, 20.632], [-5.62, 3.754, 20.568], [-1.746, 1.593, 20.527], [-5.602, -0.587, 20.674]]}, "structure_relaxed_in_r2scan": {"lattice_angstrom": [[0.0, 8.633, 0.0], [-7.476, -4.317, 0.0], [-0.197, 3.282, 33.506]], "species": ["Pt", "Pt", "Pt", "Pt", "Al", "Al", "Al", "Al", "O", "O", "Al", "O", "Al", "Al", "Al", "O", "O", "O", "O", "O", "O", "O", "Ga", "Ga", "Ga", "Ga", "Ga", "Ga", "O", "O", "O", "O", "O", "O", "O", "O", "O", "Ga", "Ga", "Ga", "Ga", "Ga", "Ga", "O", "O", "O", "O", "O", "O", "O", "O", "O", "Ga", "Ga", "Ga", "Ga", "Ga", "Ga", "O", "O", "O", "O", "O", "O", "O", "O", "O", "Ga", "Ga", "Ga", "Ga", "Ga", "Ga", "O", "O", "O", "O", "O", "O", "O", "O", "O", "Ga", "Ga", "Ga", "Ga", "Ga", "Ga", "O", "O", "O", "O", "O", "O", "O", "O", "O", "Ga", "Ga", "Ga", "Ga", "Ga", "Ga", "O", "O", "O", "O", "O", "O", "O", "O", "O", "Ga", "Ga", "Ga", "Ga", "Ga", "Ga", "O", "O", "O", "O", "O", "O", "O", "O", "O", "Ga", "Ga", "Ga", "Ga", "Ga", "Ga", "O", "O", "O", "O", "O", "O", "O", "O", "O", "Ga", "Ga", "Ga", "Ga", "Ga", "Ga", "O", "O", "O", "O", "O", "O", "O", "O", "O", "Al", "Al", "Al", "Al", "Al", "Al", "Al", "Al", "Al", "Pt", "Pt", "Pt", "Pt", "Al", "Al", "Al", "Al", "Al", "Al", "Al", "Al", "Pt", "Pt", "Pt", "Pt", "Al", "Al", "Al", "Al", "Al", "Al", "Al", "Al"], "cartesian_positions_angstrom": [[-2.413, 1.344, -12.837], [-2.37, 5.676, -12.534], [-6.265, -0.876, -12.395], [-6.107, 3.424, -12.418], [-3.704, -0.821, -12.046], [-7.421, 1.31, -11.93], [-3.559, 3.441, -11.896], [-0.046, 1.202, -11.752], [-3.03, -0.519, -10.434], [-3.566, 2.865, -10.16], [-2.526, 1.273, -10.25], [-0.656, 1.594, -9.983], [-2.178, 6.618, -10.023], [-5.383, 2.96, -9.948], [-7.136, -1.126, -9.901], [-3.28, 5.646, -9.027], [-5.808, 4.392, -8.997], [-5.633, -1.342, -8.995], [-0.73, 4.313, -8.988], [-0.789, 7.106, -8.966], [-5.813, 1.515, -8.969], [-3.034, 0.924, -8.589], [-4.756, 0.13, -8.197], [-7.432, 4.247, -8.103], [-2.38, 4.367, -8.062], [-4.93, -2.823, -7.978], [-7.375, 1.411, -7.785], [-2.511, 1.411, -6.952], [-6.728, -2.971, -6.891], [-4.145, -1.277, -6.852], [-3.956, 4.292, -6.838], [-1.678, 3.006, -6.738], [-6.468, 0.053, -6.705], [-6.737, 2.99, -6.708], [-1.641, 5.589, -6.698], [-1.449, -0.043, -6.641], [-4.284, 1.369, -6.508], [0.122, 2.888, -5.969], [-2.507, -1.523, -5.94], [-5.019, 2.996, -5.922], [-5.021, 0.046, -5.293], [-7.491, -4.355, -5.282], [-2.443, 4.331, -5.282], [-3.254, -0.127, -4.484], [-0.754, 1.56, -4.508], [-3.438, 2.912, -4.472], [-5.74, 4.216, -4.506], [-3.257, 5.878, -4.496], [-5.944, -1.45, -4.503], [-0.732, 4.168, -4.457], [-5.751, 1.601, -4.408], [-0.998, 7.179, -4.447], [-2.492, 1.439, -3.657], [-4.984, -2.878, -3.657], [0.0, 5.755, -3.657], [0.0, 2.878, -3.064], [-2.492, -1.439, -3.064], [-4.984, 2.878, -3.064], [-6.72, 0.128, -2.24], [-1.736, 2.75, -2.24], [-6.498, -2.878, -2.24], [-1.736, 0.128, -2.24], [-4.228, -1.567, -2.24], [-1.513, 5.755, -2.24], [-4.228, 4.445, -2.24], [-6.72, 2.75, -2.24], [-4.005, 1.439, -2.24], [-4.984, 0.0, -1.417], [-7.476, -4.316, -1.417], [-2.492, 4.316, -1.417], [-2.492, 1.439, -0.823], [-4.984, 5.755, -0.823], [-7.476, 1.439, -0.823], [-0.757, 1.311, 0.0], [-5.741, -1.311, 0.0], [-0.979, 4.316, 0.0], [-3.249, 5.627, 0.0], [-0.757, 7.322, 0.0], [-3.471, 0.0, 0.0], [-5.741, 1.311, 0.0], [-3.249, 3.006, 0.0], [-5.963, 4.316, 0.0], [0.0, 2.878, 0.823], [-2.492, -1.439, 0.823], [-4.984, 2.878, 0.823], [-4.984, 0.0, 1.417], [-7.476, -4.316, 1.417], [-2.492, 4.316, 1.417], [-4.228, 1.567, 2.24], [-6.72, -0.128, 2.24], [-4.005, -1.439, 2.24], [-6.72, -2.75, 2.24], [-1.736, -0.128, 2.24], [-6.498, 2.878, 2.24], [-1.736, 5.884, 2.24], [-4.228, 4.188, 2.24], [-1.513, 2.878, 2.24], [-2.492, 1.439, 3.064], [-4.984, -2.878, 3.064], [0.0, 5.755, 3.064], [0.0, 2.878, 3.657], [-2.492, -1.439, 3.657], [-4.984, 2.878, 3.657], [-5.741, -1.571, 4.492], [-3.246, 0.124, 4.495], [-5.956, 1.428, 4.493], [-0.76, 7.059, 4.48], [-5.741, 4.443, 4.486], [-0.978, 1.433, 4.49], [-3.247, 2.747, 4.494], [-0.755, 4.436, 4.497], [-3.471, 5.758, 4.489], [-4.976, -0.013, 5.318], [-7.476, -4.329, 5.294], [-2.498, 4.321, 5.32], [-2.487, 1.435, 5.891], [-4.987, -2.885, 5.896], [0.008, 5.732, 5.897], [-6.724, 2.984, 6.699], [-3.995, 4.315, 6.723], [-1.715, 5.608, 6.732], [-4.216, 1.297, 6.742], [-1.52, -0.007, 6.736], [-6.479, -0.021, 6.751], [-1.723, 2.984, 6.748], [-6.728, -3.005, 6.738], [-4.23, -1.328, 6.756], [-4.98, 2.862, 7.521], [-2.477, 7.176, 7.571], [-7.474, -1.443, 7.568], [-0.031, 8.584, 8.115], [-2.397, 4.295, 8.171], [-5.002, 0.0, 8.166], [-5.757, 4.147, 8.848], [-3.173, 5.891, 8.935], [-3.443, 2.89, 8.964], [-3.27, -0.166, 9.0], [-0.991, 7.204, 8.994], [-5.748, 1.536, 9.005], [-0.689, 4.151, 9.011], [-0.743, 1.524, 9.026], [-5.923, -1.522, 9.044], [-4.892, 5.638, 9.518], [-2.518, 1.409, 9.718], [-0.002, 5.799, 9.942], [-4.979, 2.956, 10.385], [-7.387, -1.628, 10.43], [-2.534, -1.451, 10.497], [-4.334, 4.615, 11.021], [-3.985, 1.483, 11.14], [-6.678, 2.842, 11.148], [-1.516, 5.773, 11.218], [-6.779, -0.004, 11.352], [-1.765, 0.179, 11.313], [-1.615, 2.8, 11.398], [-4.278, -1.353, 11.407], [-6.637, -2.968, 11.596], [-5.059, 0.235, 12.061], [-0.095, 8.404, 12.088], [-4.864, 5.755, 12.287], [-1.067, 4.379, 12.261], [-2.577, 1.589, 12.454], [-6.926, -2.703, 14.3], [-6.873, 1.572, 14.242], [-3.101, -0.758, 14.303], [-3.208, 3.707, 14.278], [-4.341, 1.383, 14.335], [-0.616, 8.069, 14.546], [-0.708, 3.77, 14.626], [-4.447, 5.822, 14.664], [-5.669, -0.625, 15.556], [-1.905, 1.541, 15.538], [-5.65, 3.68, 15.51], [-1.916, 5.844, 15.573], [-0.686, 7.949, 17.14], [-4.39, 5.863, 17.204], [-0.649, 3.698, 17.189], [-4.418, 1.46, 17.079], [-1.91, 5.825, 18.071], [-5.679, 3.61, 18.031], [-1.923, 1.472, 18.044], [-5.665, -0.662, 18.124], [-6.889, -2.824, 18.598], [-3.18, -0.649, 18.626], [-6.892, 1.492, 18.654], [-3.175, 3.638, 18.431], [-1.366, 6.775, 20.374], [-5.127, 4.574, 20.362], [-1.316, 2.466, 20.333], [-5.142, 0.25, 20.552]]}}], "notes_on_the_results": {"notes": ["in cell 1 one or more of the contact's atoms have at least four O neighbours, as in their oxide, which the mixed layer's thickness can miss; the barrier is that of this reacted interface", "in cell 1 the two interfaces together hold much more O than the semiconductor's formula gives, as the search could add and remove atoms; a real contact with less O to draw on could have another barrier", "at electron barriers under 0.27 eV the Fermi level is inside r²SCAN's own conduction band, whose electrons may hold the barrier up", "a negative interface energy may mean that the two crystals gain by reacting, or may come from where a free chemical potential was put in its range. The barrier is that of the arrangements found, and another search could give a different one", "the search could add or remove atoms at the chemical potentials given, as if from a reservoir, and the interface energy includes what that gained; had the two crystals been their only source, with pure elements left over, the same cells would give 0.42 J/m², or less if those elements reacted in turn"]}, "run_times": ["structure search with the learned potential PET-MAD (190 atoms): 697 s on 16 vCPUs (Intel Xeon).", "r²SCAN relaxation in our DFT code (190 atoms): 709 s on 16 vCPUs (Intel Xeon).", "r²SCAN single point in our DFT code (190 atoms): 1,354 s on 16 vCPUs (AMD EPYC)."]}